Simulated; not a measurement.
{"formula": "Hf2RuPdSb2", "space_group": "I-42d", "property": "Bader charges", "method": {"name": "r²SCAN, with Bader's analysis of the density", "program": "our DFT code", "known_error": "In our tests on over 100 crystals, our DFT code's and VASP's mean charges of an element differed by 0.01 e in the median, and by about 0.3 e at most, in perchlorates, where our DFT code's match a calculation with all the electrons."}, "notes": ["A Bader charge is not an oxidation state: in a salt it's usually smaller, and in an alloy it also counts how the atoms share the space.", "Our own script averages the atoms' charges, and gives any maximum of the density on a bond between two like atoms of a non-metal or metalloid to those atoms.", "The values leave out spin–orbit coupling."], "caution": "The crystal's structure or ground state is in some doubt; see the notes after the results.", "structure": {"cell": {"a": 6.305, "c": 12.571}, "sites": [["Hf", "8d", 0.244, 0.25, 0.125], ["Ru", "4a", 0, 0, 0], ["Pd", "4b", 0, 0, 0.5], ["Sb", "8d", 0.7554, 0.25, 0.125]], "relaxed_in": "r²SCAN", "starting_structure": "a calculated one from the Open Quantum Materials Database"}, "values": {"mean_charges_e": {"Hf": 1.66, "Ru": -1.35, "Pd": -1.26, "Sb": -0.36}, "mean_basin_volumes_Å3": {"Hf": 15.1, "Ru": 21.8, "Pd": 21.6, "Sb": 25.7}}, "ground_state": {"method": "r²SCAN", "program": "our DFT code", "energy_above_hull_meV_per_atom": 0, "magnetic_order": "none"}, "notes_on_the_results": {"notes": ["The remaining notes are on the crystal's structure and ground state.", "Without spin–orbit coupling, a narrow gap in r²SCAN of a compound of Sb, Te, Hg or Tl can be too wide as well as too narrow."]}, "run_times": {"this_property": ["Our DFT code, r²SCAN single point with Bader charges (12 atoms, 147 k-points): 48 s on 4 vCPUs (AMD EPYC)."]}}